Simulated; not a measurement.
{"step": "Al(CH3CH(CH2)CH3)2(Me-amd)* → Al(CH3CH(CH2)CH3)2* + Me-amd*", "abbreviations": {"CH3CH(CH2)CH3": "isobutyl, C4H9", "Me-amd": "N,N'-dimethylacetamidinate, C4H9N2"}, "face": "θ-CuAl₂(001)", "about": "Part of a network of reactions for the thermal atomic layer deposition of CuAl2 on itself. The slab was cut from the crystal at rev-vdW-DF2's lattice (a = 6.044, c = 4.870 Å), and is 7.1 Å thick, with its lowest 55% of atoms held and Al outermost. In rev-vdW-DF2 it had the lowest surface energy of 29 endings of 9 low-index faces that aren't polar, each in its smallest cell, at chemical potentials midway between those of the film's equilibria with its two neighbouring solids. In rev-vdW-DF2's tests of this slab with Cl, CO and an adatom, a finer k-mesh than the energies' moved an energy of adsorption by up to 0.07 eV (5.8%), a wider cell (where the site was the same) by 0.02 eV (1.8%), and more held layers by 0.10 eV (8.0%), where the percentages are of those energies' mean size. The film is taken to be this form of the crystal, though it may grow in another, or be amorphous.", "method": "Plane-wave PAW DFT in our DFT code. rev-vdW-DF2 made the structures and vibrations, from starts that learned potentials proposed, and r²SCAN+rVV10, optB88-vdW and RPBE are single points on those structures. optB88-vdW is close kin to rev-vdW-DF2, so their agreement shows little, and RPBE has no dispersion, so it binds large fragments too weakly. A star marks what is adsorbed. Each fragment is alone in its cell on a clean face, where a film that grows is crowded and rough. Energies are electronic, with no zero-point energy unless they say so. The slab is Al80Cu30, with its lowest 60 atoms held, in a cell of 1.83 nm² by 27.5 Å, with a dipole correction. Its k-mesh is 2×2 shifted for structures and 3×3 for energies, which are extrapolated from a Gaussian smearing of 0.2 eV. Each energy had a search for lower electronic states. rev-vdW-DF2's also tested for a magnet, and the other methods have spin only where it found one. Wavenumbers are with the slab held still, so by the reduced mass the stretch of a bond to one of its atoms is too low, by up to about half where that atom is much the lighter. Reactants and products are each at their lowest found, and apart, from runs that aren't among those timed here. Free molecules and solids were relaxed in rev-vdW-DF2 too, in cells and meshes of their own, and each method has one cutoff for them and the slab. Atoms count as bonded within 1.22 times the sum of their covalent radii plus 0.1 Å, and hollows of different stacking aren't told apart.", "search": "The learned potential PET-MAD began 32 scans, and refined the lowest, which it also tried at 24 other places. Another learned potential climbed from 32 copies of the lowest tops. DFT tried 2 of the lowest paths, and a lower one may exist. Moves between sites and conformers are taken to be faster than the step. One calculator jumped between all these structures, which is the likely cause of any warning on its trajectory's energy.", "known_errors": ["Against 15 barriers of small molecules on Ru, Rh, Ir and NiAl, derived from measurements (three are those of functionals that match molecular beams, one of them RPBE), the mean absolute error was 0.41 eV (46% of the mean size) in rev-vdW-DF2, 0.50 (55%) in r²SCAN+rVV10, 0.35 (39%) in optB88-vdW and 0.16 (18%) in RPBE. On average rev-vdW-DF2 put the 7 from the gas 0.56 eV (77%) too low, the 5 splittings on the surface 0.29 eV (31%) too low and the 3 recombinations 0.28 eV (22%) too high. In rev-vdW-DF2, 29 differences between them of over 0.2 eV (0.87 on average) were 58% off, and 86% had the right sign. So rev-vdW-DF2 missed our pass mark (0.2 eV and 25%, with differences under 50% off and 85% right in sign). RPBE met it. Trends between faces are barely tested. No measured case had a halogen, a precursor or a large ligand, or was on Mo or a silicide.", "In all 26 whole reactions that were checked against tabulated enthalpies (of metal halides, carbonyls and RuO₄), all four methods put the way from the gaseous precursor to the film too far uphill, by a mean 1.6 to 1.9 eV a molecule (47% to 57% of the mean size). Their spread doesn't show this error, and how it's shared among the steps is unknown.", "A random 162 steps were searched again on PET-MAD alone, about three times as hard and from another seed. In rev-vdW-DF2 its top was over 0.1 eV lower (about 14% of a typical barrier) in 24, and that much higher in 11. Only 10 of the lower ones were converged saddles that lead to the products, and those were at most 0.5 eV lower.", "As a test of the program alone, VASP made r²SCAN+rVV10 single points on the same structures for 1099 steps of smaller fragments without spin. Its barriers differed from our DFT code's by a mean 0.004 eV (0.6% of their mean size), and by at most 0.03."], "outcome": "On the lowest proposed path DFT couldn't converge this step's saddle, so the barrier is only an estimate, which may be too high or too low. The top is no stationary point: DFT relaxed it with its reacting coordinates held where PET-MAD's path was highest, and with springs on any other bond within the adsorbate that was about to part. ", "reaction_energy_eV": {"rev-vdW-DF2": 0.16, "r²SCAN+rVV10": 0.37, "optB88-vdW": 0.18, "RPBE": -0.42, "range": "0.79 eV, 280% of their mean size (0.21 eV without RPBE)", "signs": "differ, but only by RPBE's"}, "in_rev-vdW-DF2": {"apart": {"Al(CH3CH(CH2)CH3)2(Me-amd)*": "N to 1 Al (×2); C to 1 Al", "Al(CH3CH(CH2)CH3)2*": "Al to 2 Al", "Me-amd*": "N to 1 Al (×2)"}, "at_the_top": {"bonds_to_the_slab_Å": {"Al1–Al(s)": [3.13], "N32–Al(s)": [1.89], "C33–Al(s)": [2.13], "N38–Al(s)": [2.01]}, "own_bonds_Å": {"Al1–C2": 2.06, "C2–C5": 1.54, "C5–C7": 1.52, "C5–C11": 1.54, "Al1–C15": 1.99, "C15–C18": 1.54, "C18–C20": 1.53, "C18–C24": 1.53, "C28–N32": 1.47, "N32–C33": 1.5, "C33–C34": 1.53, "Al1–N38": 1.99, "C33–N38": 1.52, "N38–C39": 1.48}, "bader_charge_e": -1.71, "bader_charges_e": {"Al1": 2.15, "C2": -0.67, "C5": 0.08, "C7": 0.02, "C11": 0.02, "C15": -0.65, "C18": 0.09, "C20": 0.01, "C24": 0.03, "C28": 0.32, "N32": -1.4, "C33": -0.03, "C34": 0.01, "N38": -1.48, "C39": 0.28}, "work_function_eV": {"clean": 4.06, "with_it": 3.77}, "largest_move_of_a_slab_atom_Å": 0.36}}, "notes": ["Whatever has over nine atoms other than H is in a wider cell than the rest. Each energy is taken against its own cell's clean slab.", "In RPBE the reactant lies above the free molecule at this structure, so that method's rates here mean little.", "No barrier was sought between the gas and its adsorbed state."], "run_times": ["a search for a fragment's poses with the learned potential PET-MAD (152 atoms): 1,519 s on 16 vCPUs (AMD EPYC).", "a search for a step's saddles with the learned potential PET-MAD (152 atoms): 3,706 s on 16 vCPUs (AMD EPYC).", "rev-vdW-DF2 search for a saddle and its ends in our DFT code, with the learned potential PET-MAD choosing the steps (152 atoms): 14,018 s on 16 vCPUs (Intel Xeon).", "rev-vdW-DF2 relaxation of a slab in our DFT code (110 atoms): 31 s on 16 vCPUs (AMD EPYC).", "rev-vdW-DF2 single point on a slab in our DFT code, with a search for lower electronic states, 3 runs (110 to 152 atoms): 26 to 333 s each on 16 vCPUs (AMD EPYC).", "r²SCAN+rVV10 single point on a slab in our DFT code, with a search for lower electronic states, 2 runs (110 to 152 atoms): 165 to 313 s each on 16 vCPUs (AMD EPYC).", "optB88-vdW single point on a slab in our DFT code, with a search for lower electronic states, 2 runs (110 to 152 atoms): 61 to 105 s each on 16 vCPUs (AMD EPYC).", "RPBE single point on a slab in our DFT code, with a search for lower electronic states, 2 runs (110 to 152 atoms): 47 to 64 s each on 16 vCPUs (AMD EPYC).", "searches for saddles and their ends with a learned potential, and not DFT (152 atoms): 38 s on one shared H100.", "rev-vdW-DF2 force constants of an adsorbate by finite differences in our DFT code, 7 runs (152 atoms): 818 to 1,898 s each on 16 vCPUs (AMD EPYC, Intel Xeon)."]}